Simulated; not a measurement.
{"formula": "La4Cu3Bi8", "space_group": "P-4m2", "property": "Bader charges", "method": {"name": "r²SCAN+rVV10, with Bader's analysis of the density", "program": "our DFT code", "known_error": "In our tests on over 100 crystals, our DFT code's and VASP's mean charges of an element differed by 0.01 e in the median, and by about 0.3 e at most, in perchlorates, where our DFT code's match a calculation with all the electrons."}, "notes": ["Sites are numbered by element in the order of the structure's list, and are given only where an element's atoms differ by 0.05 e or more.", "A Bader charge is not an oxidation state: in a salt it's usually smaller, and in an alloy it also counts how the atoms share the space.", "Our own script averages the atoms' charges, and gives any maximum of the density on a bond between two like atoms of a non-metal or metalloid to those atoms.", "Electrons between the atoms, as in an electride, count as an atom's unless the density has a maximum there.", "The values leave out spin–orbit coupling."], "values": {"mean_charges_e": {"La": 1.47, "Cu": -0.22, "Bi": -0.65}, "charges_of_unlike_sites_e": {"Cu1": -0.18, "Cu2": -0.18, "Cu3": -0.32, "Bi1": -0.52, "Bi2": -0.53, "Bi3": -0.82, "Bi4": -0.73}, "mean_basin_volumes_Å3": {"La": 23.6, "Cu": 16.2, "Bi": 34.4}}, "structure": {"cell": {"a": 4.566, "c": 20.041}, "sites": [["La", "2g", 0, 0.5, 0.1203], ["La", "2g", 0, 0.5, 0.6133], ["Cu", "1a", 0, 0, 0], ["Cu", "1b", 0.5, 0.5, 0], ["Cu", "1c", 0.5, 0.5, 0.5], ["Bi", "2e", 0, 0, 0.2519], ["Bi", "2f", 0.5, 0.5, 0.2533], ["Bi", "2g", 0, 0.5, 0.4311], ["Bi", "2g", 0, 0.5, 0.9243]], "relaxed_in": "r²SCAN+rVV10", "starting_structure": "a calculated one from the Alexandria database"}, "ground_state": {"method": "r²SCAN+rVV10", "program": "our DFT code", "energy_above_hull_meV_per_atom": 13, "magnetic_order": "none"}, "run_times": {"this_property": ["Our DFT code, r²SCAN+rVV10 single point with Bader charges (15 atoms, 256 k-points): 37 s on 16 vCPUs (AMD EPYC)."]}}